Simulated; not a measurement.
{"formula": "Ba2AlTeO6", "space_group": "R-3m", "property": "orbital make-up of the electronic states", "method": {"name": "r²SCAN, with Löwdin's projections of the states", "program": "our DFT code", "known_error": "In our tests on 61 crystals, our DFT code and VASP agreed within 0.05 eV on a centre and 1 point on a share nine times in ten, but another choice of orbitals often changes a share by 10 to 60% of itself, and typically moves a centre by 0.1 eV, or by 0.3 for an early metal's d and 0.7 for a metal's p."}, "notes": ["Our DFT code projects the states on free atoms' orbitals, made orthogonal by Löwdin's method, and our own script averages over energy, so counts and shares are approximate.", "A shell's centre is the mean energy of the middle 80% of its filled states, over all its element's atoms, and its marks are the means around their 10% and 90% points. Its count includes its share of the bonds, so a formally empty shell has one too.", "What a shell has below the lowest energy that is counted, as in the 2s bands of N, O and F, is left out, so its count can be short.", "Energies are from the valence-band top, and states are counted down to −12 eV, or −17 for Ba 5p and Te 5s. A shell may have gaps between its marks, so its centre is a mean and needn't be a level. Weight in a distant band can pull a mark far out, and the centre too.", "The shares of the highest filled and the lowest empty state are means over any states that are degenerate with them. Those within 0.3 eV can differ, since a flatter band nearby can outweigh that state.", "The rest of the states lies in shells that aren't named, such as most elements' outer s, or in no orbital, as between the atoms. Most metals' empty p shells aren't projected on, so their neighbours' counts and shares take in part of that weight.", "The empty d shell of Ba is projected on for the shares, and not for the counts.", "The d shell of Ba is wide enough to take in part of the neighbours' states, so its weight in the filled states can be too high.", "These states are calculated without spin–orbit coupling, which would split Ba 5p and Te 5p.", "The remaining notes are on the crystal's structure and ground state.", "The gap in r²SCAN is typically 20 to 30% too narrow, by our tests."], "structure": {"cell": {"a": 5.839, "c": 28.908}, "sites": [["Ba", "6c", 0, 0, 0.1246], ["Ba", "6c", 0, 0, 0.2854], ["Al", "6c", 0, 0, 0.4056], ["Te", "3a", 0, 0, 0], ["Te", "3b", 0, 0, 0.5], ["O", "18h", 0.1479, 0.8521, 0.4583], ["O", "18h", 0.16, 0.84, 0.6227]], "relaxed_in": "r²SCAN", "starting_structure": "a calculated one from the Alexandria database"}, "values": {"filled_shells": {"Ba 5p": {"electrons_per_atom": 5.9, "centre_eV": -12.29, "lower_mark_eV": -12.5, "upper_mark_eV": -11.4}, "Al 3p": {"electrons_per_atom": 0.6, "centre_eV": -4.84, "lower_mark_eV": -6.7, "upper_mark_eV": -2.9}, "Te 5s": {"electrons_per_atom": 1.2, "centre_eV": -9.32, "lower_mark_eV": -11.8, "upper_mark_eV": -0.2}, "Te 5p": {"electrons_per_atom": 1.4, "centre_eV": -6.57, "lower_mark_eV": -7.3, "upper_mark_eV": -4.9}, "O 2p": {"electrons_per_atom": 5.1, "centre_eV": -3.59, "lower_mark_eV": -6.6, "upper_mark_eV": -2.1}}, "shares_within_0.3_eV_of_the_valence_band_top_percent": {"O 2p": 65, "Te 5s": 26, "Al 3p": 3, "the rest": 6}, "shares_within_0.3_eV_of_the_conduction_band_bottom_percent": {"O 2p": 41, "Te 5s": 27, "Ba 5d": 10, "Te 5p": 2, "the rest": 19}, "shares_of_the_highest_filled_state_percent": {"O 2p": 66, "Te 5s": 26, "Al 3p": 3, "the rest": 5}, "shares_of_the_lowest_empty_state_percent": {"O 2p": 40, "Te 5s": 26, "Ba 5d": 6, "the rest": 28}}, "ground_state": {"method": "r²SCAN", "program": "our DFT code", "energy_above_hull_meV_per_atom": 102, "magnetic_order": "none"}, "notes_on_the_results": {"notes": ["The highest energy at which Ba 5p holds most of the states is −12.00 eV, and the next band begins 0.10 eV above that."]}, "run_times": {"this_property": ["Our DFT code, r²SCAN single point with density of states, 2 runs (20 atoms, 5×5×5 k-mesh, 11×11×11 k-mesh for the density of states): 33 to 37 s each on 16 vCPUs (AMD EPYC).", "Of these, the runs added for the analysis of the shells (methods run: r²SCAN) used 8.8 vCPU-minutes.", "Of these, the runs added for the analysis of the band edges (methods run: r²SCAN) used 9.9 vCPU-minutes.", "A calculation may also rest on runs that weren't added for it."]}}